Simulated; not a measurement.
{"formula": "Rb2Au2ZrTe4", "space_group": "C222", "property": "Mössbauer parameters", "of": {"nucleus": "197Au"}, "method": {"name": "r²SCAN+rVV10", "program": "dft", "known_error": "Those of linear gold(I) were 11 to 38% too small, and those of square-planar gold(III) up to 1.9 mm/s off, most of all where the measured one is near zero."}, "notes": ["Spin–orbit coupling is left out, which can move the gradients at and beside Au and Te. In our tests it moved some heavy elements' by next to nothing, and Bi's in Bi₂Se₃ by over half.", "The remaining notes are on the crystal's structure and ground state.", "The gap in r²SCAN+rVV10 is typically 20 to 30% too narrow, by our tests."], "structure": {"cell": {"a": 6.363, "b": 14.767, "c": 6.357}, "sites": [["Rb", "4k", 0.25, 0.25, 0.2529], ["Au", "2a", 0, 0, 0], ["Au", "2c", 0.5, 0, 0.5], ["Zr", "2b", 0, 0.5, 0], ["Te", "8l", 0.2496, 0.39, 0.7509]], "relaxed_in": "r²SCAN+rVV10", "starting_structure": "a calculated one from the Open Quantum Materials Database"}, "values": {"sites": {"Au1": {"isomer_shift_mm_per_s": null, "quadrupole_splitting_mm_per_s": -1.0, "Vzz_1e21_V_per_m2": -9.16, "asymmetry": 0.41, "Vzz_axis": "along a"}, "Au2": {"isomer_shift_mm_per_s": null, "quadrupole_splitting_mm_per_s": -1.0, "Vzz_1e21_V_per_m2": -9.13, "asymmetry": 0.41, "Vzz_axis": "along c"}}}, "ground_state": {"method": "r²SCAN+rVV10", "program": "dft", "energy_above_hull_meV_per_atom": 3, "magnetic_order": "none"}, "notes_on_the_results": {"notes": ["The parameters are for atoms at rest. Velocities are for the γ ray of 77.3 keV. The splitting has the sign of eQVzz, for the ground level's tabulated quadrupole moment Q of +547 mb (Stone, IAEA, INDC(NDS)-0833, 2021). A site's number counts its element's sites in the structure's order.", "At Au1 the isomer shift comes out as −0.31 mm/s.", "At Au2 the isomer shift comes out as −0.28 mm/s.", "By Löwdin's projections in the DFT code, Au1's d orbitals hold 9.76 electrons, and dxy + dx²−y² − (dxz + dyz)/2 − dz² is +0.03, with z along the axis of Vzz; Au2's d orbitals hold 9.76 electrons, and dxy + dx²−y² − (dxz + dyz)/2 − dz² is +0.03, with z along the axis of Vzz. These counts move charge from anions to cations, so they compare only between sites with like neighbours, and to about 0.03 electron. A positive imbalance makes Vzz more positive, but uneven p orbitals, which aren't counted, often outweigh it.", "The isomer shift is against a source in Pt, from the density at the nucleus by a straight line that is fitted to the measured shifts of 12 sites. It misses those by nearly a fifth of their range, so the shift isn't given as a value."]}, "run_times": {"this_property": ["r²SCAN+rVV10 single point with electric field gradients (9 atoms, 144 k-points): 20 s on 4 vCPUs (Intel Xeon).", "r²SCAN+rVV10 single point (9 atoms, 144 k-points): 26 s on 4 vCPUs (AMD EPYC).", "Together these used 3.1 vCPU-minutes."]}}